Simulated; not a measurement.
{"formula": "C6H11NO4", "space_group": "C2", "property": "band gap under pressure", "method": {"name": "r²SCAN+rVV10, from cells of slightly less and more volume with the shape and atoms relaxed, at 0 K", "program": "dft", "known_error": "In our tests of r²SCAN on nine mostly stiff crystals without moments, the gap's dE/d ln V was on average 1.0 eV from the measured one and its dE/dP 7 meV per GPa, though a soft crystal's error per GPa can be many times that."}, "notes": ["Its molecules, chains or layers are only weakly bound to one another, so the modulus, and any slope per GPa, is rough.", "The remaining notes are on the crystal's structure and ground state.", "In a crystal of molecules, the gap in r²SCAN+rVV10 was typically 35 to 45% narrower than by G₀W₀ in our tests."], "structure": {"cell": {"a": 10.206, "b": 4.518, "c": 15.824, "beta": 102.1}, "sites": [["C", "4c", 0.051, 0, 0.2739], ["C", "4c", 0.0849, 0.1328, 0.7665], ["C", "4c", 0.1264, 0.1833, 0.3475], ["C", "4c", 0.1524, 0.9762, 0.8496], ["C", "4c", 0.1596, 0.7978, 0.5697], ["C", "4c", 0.2162, 0.6299, 0.1101], ["H", "4c", -0.0049, 0.806, 0.9011], ["H", "4c", 0.0099, 0.1787, 0.9087], ["H", "4c", 0.04, 0.7776, 0.2993], ["H", "4c", 0.0715, 0.3656, 0.7814], ["H", "4c", 0.0581, 0.727, 0.5696], ["H", "4c", 0.1148, -0.0226, 0.2269], ["H", "4c", 0.1205, -0.0432, 0.9757], ["H", "4c", 0.1715, 1.0352, 0.5815], ["H", "4c", 0.1517, 0.1268, 0.721], ["H", "4c", 0.1731, 0.7445, 0.8387], ["H", "4c", 0.1866, 0.7402, 0.5087], ["O", "4c", 0.0764, 0.3548, 0.3906], ["O", "4c", 0.1088, 0.5195, 0.1236], ["O", "4c", 0.2263, 0.863, 0.0689], ["O", "4c", 0.2416, 0.6338, 0.6397], ["N", "4c", 0.0632, -0.0161, 0.9131]], "relaxed_in": "r²SCAN+rVV10", "starting_structure": "a measured one from the Crystallography Open Database"}, "values": {"gap_slope_with_pressure_meV_per_GPa": -103, "gap_slope_with_log_volume_eV": 1.46, "least_direct_gap_slope_with_log_volume_eV": 1.46, "hydrostatic_bulk_modulus_GPa": 14.1}, "ground_state": {"method": "r²SCAN+rVV10", "program": "dft", "energy_above_hull_meV_per_atom": 137, "band_gap_eV": 5.11, "magnetic_order": "none"}, "notes_on_the_results": {"notes": ["With 2% less and more volume (steps of 0.02 in ln V), and the shape and atoms relaxed, the pressure changes by +0.31 and −0.26 GPa, which is a bulk modulus of 14.1 GPa. Each 1% of volume changes a by 0.12%, b by 0.29% and c by 0.67%, and the angles too.", "The r²SCAN+rVV10 gap changes by −30 meV when squeezed and by +28 meV when stretched, so dE/d ln V is 1.46 eV and dE/dP is −103.3 meV per GPa.", "The gap stays direct, so the least direct gap has nearly the same slope.", "The remaining notes are on the crystal's structure and ground state.", "Its volume ends 9% smaller and its cell's c ends 8% shorter than in the measured structure from which it began. The calculation leaves out thermal and zero-point expansion."]}, "run_times": {"this_property": ["r²SCAN+rVV10 relaxation in a fixed cell, 9 runs (44 atoms, 120 k-points): from 25 s (1 step) to 1.8 min (11 steps) on 16 vCPUs (Intel Xeon), summing to 12 min.", "r²SCAN+rVV10 single point with band energies, 3 runs (44 atoms, 30 k-points, bands at 42 k-points): 15 to 17 s each on 16 vCPUs (Intel Xeon), summing to 47 s.", "Together these used 3.3 vCPU-hours."]}}